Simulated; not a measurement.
{"formula": "Ir2Si", "space_group": "Pnma", "property": "dilute substitutional solute", "of": {"solute": "Ti"}, "method": {"name": "r²SCAN supercell, relaxed in a fixed cell and corrected for its strain", "program": "dft", "known_error": "In pure non-magnetic metals, plain r²SCAN missed 22 measured heats of solution by 0.13 eV on average and up to 0.5, 32 changes of volume by 0.6 Å³ and up to 3.8, with transition metals' the worst, and 18 bindings with a vacancy by 0.07 eV and up to 0.2, and all three heats at saturation were 0.3 to 0.7 eV too high; no compound was checked."}, "notes": ["One atom of Ti took the place of one of Si or Ir in a supercell of 48 atoms that repeats every 9.3 Å, and the atoms were relaxed in the fixed cell. Each of three unlike sites was calculated.", "An element's sites are numbered in the order in which the structure lists them.", "The values leave out spin–orbit coupling.", "The remaining notes are on the crystal's structure and ground state.", "A real form can lie above another if it is made at high pressure or temperature. DFT can also misrank two forms, as r²SCAN puts rutile above anatase, and hcp Co above bcc."], "caution": "The crystal's structure or ground state is in some doubt; see the notes after the results.", "values": {"replaces": "Si", "heat_of_solution_from_its_element_eV": -2.41, "chemical_potential_of_the_replaced_atom_for_that_heat_from_its_element_eV": -1.7, "heat_of_solution_at_saturation_eV": 0.86, "change_of_volume_Å3_per_solute_atom": 2.8}, "structure": {"cell": {"a": 5.281, "b": 3.985, "c": 7.669}, "sites": [["Ir", "4c", 0.0232, 0.25, 0.2], ["Ir", "4c", 0.1603, 0.25, 0.574], ["Si", "4c", 0.2063, 0.25, 0.8989]], "relaxed_in": "r²SCAN", "starting_structure": "a calculated one from the Materials Project"}, "ground_state": {"method": "r²SCAN", "program": "dft", "energy_above_hull_meV_per_atom": 75, "magnetic_order": "none"}, "notes_on_the_results": {"notes": ["Its heat of solution on Si is −2.41 eV, counted from ω-Ti (space group P6/mmm, lower in r²SCAN than its usual form), so dissolving it gives off heat. By these energies the host lies above a mixture of other phases, and so can't grow in equilibrium. The conditions that those would set stand in for its growth, with a chemical potential, counted from the element at 0 K, of −1.70 eV for Si. The heat would be −1.67 eV on Ir1 and −1.18 eV on Ir2. At saturation the heat on Si is 0.86 eV, with chemical potentials, counted from the elements at 0 K, of −3.28 eV for Ti and −1.70 eV for Si, in equilibrium with elemental Ir, solid Ir₃Si₂ (structure by analogy) and solid TiIr₇ from Alexandria. That heat depends on how stable solid Ir₃Si₂ and solid TiIr₇ really are, for which only a predicted structure was used. The higher the heat at saturation, the less dissolves. The host lies 75 meV per atom above its competing phases of other formulas, and is taken as level with them for the chemical potentials, which is a convention: setting them by the host and some of those phases could move a heat by many times that much.", "With the Ti on Si, relaxing moves the nearest atoms: 7 Ir by 0.07 Å outwards on average. The Ti ends 0.05 Å off the site, and as nearest neighbours has 10 Ir at 2.53 to 2.84 Å. By the cell's stress and the host's bulk modulus, each atom of Ti would swell the crystal by 2.8 Å³, or 21% of a mean atom's volume. The Ti has next to no moment.", "On Ir1 the Ti would change the volume by +2.3 Å³, and has 8 Ir at 2.66 to 2.81 Å and 5 Si at 2.68 to 2.80 Å. On Ir2 it would change the volume by +2.6 Å³, and has 5 Si at 2.59 to 2.81 Å and 8 Ir at 2.70 to 2.92 Å.", "No site between the atoms was calculated. Each cell was relaxed again after the Ti had been pushed 0.3 Å off its place, so that no symmetry could hold it. That gained no more than 0.02 eV. A lower form may still have been missed. Zero-point motion and the entropy of vibrations are left out.", "The remaining notes are on the crystal's structure and ground state.", "Another structure of this formula, one from Alexandria in space group Fm-3m, lies 43 meV per atom below the crystal."]}, "run_times": {"this_property": ["Choice of a supercell: 2 s on 16 vCPUs (Intel Xeon).", "r²SCAN single point (12 atoms, 1,024 k-points): 44 s on 4 vCPUs (Intel Xeon Platinum 8175M).", "r²SCAN single point, 8 runs: from 14 s (12 atoms, 1,024 k-points) to 2.9 min (48 atoms, 256 k-points) on 16 vCPUs, summing to 10 min.", "r²SCAN relaxation in a fixed cell, 9 runs (48 atoms, 3×3×3 k-mesh): from 30 s (5 steps) to 80 s (6 steps) on 16 vCPUs, summing to 6.8 min.", "Together these used 4.7 vCPU-hours.", "Its runs, timed or not, include those on the perfect crystal, but not any shared ones behind its elements' energies and its competing phases."]}}